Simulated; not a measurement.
{"formula": "BaPtNpO6", "space_group": "P312", "property": "relaxed structure and formation energy", "method": {"name": "r²SCAN", "program": "dft", "known_error": "On compounds of Pa to Cm in our tests, with or without rVV10, it missed over 50 measured formation enthalpies by 0.07 to 0.08 eV per atom and 147 volumes by 2.2% on average."}, "notes": ["A learned potential took the relaxation's first steps, and DFT finished it. No distortion of lower symmetry was looked for, except any that an order of spins or orbitals brings, so the crystal may be unstable against one.", "The values with spin–orbit coupling rest on a further run, with no atom moved and the spins started along c. All the others leave it out. With Pa to Cm we haven't tested the coupling's effect on the formation energy against measurement, and it can differ much between functionals and between programs.", "The hull is built from a list of measured and predicted phases of these elements, in the same method. Most of those were relaxed by a learned potential and then loosely by DFT, which in a few left the potential's cell as it was.", "In our tests the cohesive energies of 22 transition metals missed by 0.4 eV per atom on average, and a compound carries its elements' errors in proportion.", "In our tests the cohesive energies of Th to Cm missed by up to 1 eV per atom.", "The formation energy is relative to bcc Ba, fcc Pt, α-Np and O₂ molecules.", "Our list of phases has no other structure of this formula, so none was compared.", "A partly filled 5f shell has several states in r²SCAN, and a calculation can end in one that is up to 0.1 eV per atom above the lowest, with another gap and another ranking of the magnetic orders.", "The moments on neptunium are the spins alone, without the orbital moment, which opposes the spin and is usually as large or larger. The real moments on neptunium, and their order, may be quite different, or they may vanish.", "Neptunium has no stable isotope, so this crystal is radioactive.", "With spin–orbit coupling a gap in r²SCAN is usually too narrow, so it needn't be nearer the real one than the gap without.", "r²SCAN can choose the wrong magnetic order, or give one to a crystal that really has none."], "caution": "Some of these results are doubtful; see the notes after them.", "values": {"formation_energy_eV_per_atom": -2.327, "energy_above_hull_meV_per_atom": 72, "cohesive_energy_eV_per_atom": 5.56, "band_gap_eV": 1.77, "gap_is_direct": false, "least_direct_gap_eV": 1.8, "density_g_per_cm3": 7.51, "volume_Å3_per_atom": 16.35, "magnetic_order": "ferromagnetic", "kind_of_order_is_decided_in_this_method": false, "net_moment_μB_per_formula_unit": 1.0, "formation_energy_with_spin_orbit_eV_per_atom": -2.369, "band_gap_with_spin_orbit_eV": 1.62, "dimensions_of_bonding": 3, "is_polar": false, "nearest_neighbours_Å": {"Pt–O": 2.02, "Np–O": 2.08, "Ba–O": 2.67}, "neighbours": {"Ba": "6 O at 2.67 Å [BaO₆ octahedron, angles 78 to 103°]", "Pt": "6 O at 2.02 Å [PtO₆ octahedron, angles 84 to 94°]", "Np": "6 O at 2.08 Å [NpO₆ octahedron, angles 81 to 94°]", "O": "1 Pt at 2.02 Å, 1 Np at 2.08 Å and 1 Ba at 2.67 Å"}, "shortest_distances_of_other_pairs_Å": {"Pt–Np": 3.08}, "lowest_mixture_of_other_formulas": [{"formula": "BaNpO4", "space_group": "Pbcm", "share_of_atoms": 0.667, "formation_energy_eV_per_atom": -3.286, "structure_is_from": "the Materials Project"}, {"formula": "PtO2", "space_group": "Pnnm", "share_of_atoms": 0.333, "formation_energy_eV_per_atom": -0.625, "structure_is_from": "the Materials Project"}], "energy_above_that_mixture_meV_per_atom": 72}, "structure": {"cell": {"a": 5.332, "c": 5.977}, "sites": [["Ba", "1a", 0, 0, 0], ["Pt", "1d", "1/3", "2/3", 0.5], ["Np", "1f", "2/3", "1/3", 0.5], ["O", "6l", 0.0081, 0.3668, 0.691]], "relaxed_in": "r²SCAN", "before_relaxation": {"source": "a calculated one from the Alexandria database", "space_group": "P312", "cell": {"a": 5.39, "c": 6.028}, "sites": [["Ba", "1a", 0, 0, 0], ["Pt", "1d", "1/3", "2/3", 0.5], ["Np", "1f", "2/3", "1/3", 0.5], ["O", "6l", 0.0059, 0.3675, 0.6921]]}}, "notes_on_the_results": {"notes": ["Another state ties with parallel spins, which are shown by convention.", "The lowest orders that were compared lie within 1 meV per magnetic atom of each other, so in this method the crystal would order only below about 10 K, if at all, unless other pairs of spins couple more strongly.", "Through its 6 O, Ba shares corners with 6 Pt and 6 Np. Through its 6 O, Pt shares edges with 3 Np, and corners with 6 Ba. Through its 6 O, Np shares edges with 3 Pt, and corners with 6 Ba.", "The magnetic order is undecided, since the lowest states are too close to rank with confidence.", "The band gap runs from the top of the valence bands at a point near k = (0, 0, 0.38) in the minority spin to the bottom of the conduction bands at M in the other. The least direct gap within one spin lies at a point near k = (0, 0, 0.38). r²SCAN puts the filled 5f levels of neptunium too high and the empty ones too low, so the real gap may be much wider than r²SCAN's, as it was by 1.5 to 2 eV in our tests of three dioxides. Here k is in the reciprocal axes of the conventional cell."]}, "run_times": {"relaxation_and_ground_state": ["The learned potential PET-OMat, first guess at the structure, which DFT may not use (9 atoms): 8 s on 4 vCPUs (AMD EPYC).", "r²SCAN single point, 10 runs: from 6 s (9 atoms, 81 k-points, light settings) to 69 s (18 atoms, 48 k-points, spin-polarised, light settings) on 4 vCPUs, summing to 6.2 min.", "r²SCAN single point, 5 runs (spin-polarised): from 11 s (9 atoms, 81 k-points) to 40 s (18 atoms, 48 k-points, light settings) on 16 vCPUs, summing to 2.3 min.", "r²SCAN relaxation (9 atoms, 81 k-points, spin-polarised, 6 steps): 2.0 min on 4 vCPUs (Intel Xeon).", "r²SCAN single point with band energies (9 atoms, 392 k-points, bands at 68 k-points, spin-polarised): 39 s on 16 vCPUs (Intel Xeon).", "r²SCAN single point with band energies, 2 runs (9 atoms, spin-polarised): 38 s (4×4×4 k-mesh, bands at 11 k-points) and 89 s (392 k-points, bands at 13 k-points) on 4 vCPUs (Intel Xeon).", "r²SCAN+SOC single point with band energies (9 atoms, 4×4×4 k-mesh, bands at 11 k-points): 2.6 min on 4 vCPUs (Intel Xeon).", "r²SCAN+SOC single point with band energies (9 atoms, 4×4×4 k-mesh, with a search for the band edges over many further k-points): 2.1 min on 16 vCPUs (Intel Xeon).", "Together these used 2.2 vCPU-hours."]}}